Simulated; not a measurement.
{"material": "amorphous Ti₅₆Zr₃₂Al₁₂", "nominal_atomic_percent": {"Al": 12.0, "Ti": 56.0, "Zr": 32.0}, "how_its_cells_were_made": "The learned potential PET-MAD-S 1.6 cooled 6 melts of about 100 atoms (starting temperature 1900 to 2200 K) at 24 to 190 K/ps, with its pressure corrected to DFT's, to 45% of their starting temperature, and then to 300 K in a few ps. VASP, in r²SCAN at one k-point, without spin, then relaxed each glass's atoms and volume at 0 K. So fast a quench leaves more disorder than a real glass has, and the composition may really crystallise or unmix.", "cell": "Number 1 of 6. One cell's values scatter about the glass's.", "atoms_in_the_cell": {"Al": 12, "Ti": 56, "Zr": 32}, "structure": {"method": "A learned potential's quench, relaxed in r²SCAN by VASP.", "cubic_cell_side_angstrom": 12.396, "positions_angstrom": {"Al": [[9.77, 7.11, 1.03], [0.54, 11.28, 11.09], [3.44, 8.28, 4.16], [10.21, 11.04, 3.7], [5.05, 5.37, 6.07], [6.36, 9.92, 0.24], [2.64, 6.93, 11.77], [11.95, 7.53, 7.8], [3.63, 6.44, 9.39], [1.56, 3.05, 5.28], [6.88, 1.83, 7.05], [10.4, 3.06, 2.55]], "Ti": [[1.63, 7.22, 2.42], [1.05, 3.71, 2.7], [1.91, 2.55, 8.69], [5.57, 11.2, 10.22], [6.15, 9.24, 3.14], [0.01, 6.83, 0.17], [6.12, 3.0, 11.55], [1.12, 9.14, 0.32], [5.75, 3.94, 1.64], [1.56, 0.41, 6.49], [8.39, 11.84, 7.64], [2.55, 5.58, 4.61], [3.93, 3.64, 3.61], [7.69, 10.63, 5.18], [8.02, 5.01, 0.42], [7.84, 2.22, 2.23], [8.92, 2.45, 11.99], [10.71, 4.48, 0.3], [12.16, 11.38, 1.44], [8.89, 9.94, 1.35], [5.08, 8.36, 10.77], [11.67, 8.84, 2.29], [0.6, 11.04, 4.48], [4.37, 1.63, 9.42], [3.36, 3.94, 10.84], [7.48, 11.84, 2.78], [4.14, 8.31, 1.39], [4.14, 9.29, 8.53], [0.34, 5.42, 5.98], [3.21, 5.31, 1.57], [3.1, 2.75, 0.99], [4.68, 11.36, 1.61], [1.32, 8.67, 9.84], [2.77, 4.59, 7.32], [1.81, 1.44, 11.08], [12.09, 2.61, 7.18], [5.17, 1.42, 2.35], [6.51, 3.26, 4.5], [2.24, 0.06, 1.14], [5.26, 9.05, 6.03], [2.16, 10.02, 2.54], [4.38, 0.79, 11.99], [8.29, 10.79, 10.87], [2.79, 10.23, 6.09], [5.99, 6.92, 8.35], [6.09, 0.52, 4.76], [10.14, 6.36, 5.6], [1.06, 4.27, 12.33], [6.94, 7.47, 1.3], [9.71, 0.31, 1.45], [4.38, 10.91, 4.16], [10.59, 3.71, 5.21], [0.03, 0.59, 8.91], [7.14, 0.35, 0.25], [10.69, 4.85, 7.98], [0.68, 10.09, 7.3]], "Zr": [[3.29, 10.42, 11.67], [5.14, 11.79, 7.26], [8.87, 1.28, 4.89], [7.1, 9.51, 8.41], [8.39, 4.51, 9.97], [11.02, 12.18, 6.43], [11.57, 3.06, 10.19], [8.02, 4.59, 6.72], [12.16, 1.81, 0.64], [12.02, 1.16, 3.87], [8.47, 5.12, 3.42], [11.52, 5.79, 3.1], [10.79, 10.13, 9.07], [10.06, 9.4, 6.25], [7.35, 7.37, 5.69], [8.98, 8.31, 3.59], [2.57, 11.7, 9.04], [9.01, 7.28, 8.35], [5.57, 4.0, 8.71], [2.67, 0.83, 3.82], [5.42, 6.26, 3.34], [5.48, 5.84, 11.69], [10.77, 6.48, 10.49], [7.24, 1.08, 9.83], [0.99, 5.48, 9.5], [9.53, 2.04, 8.22], [10.36, 0.21, 10.92], [7.95, 7.83, 11.16], [0.43, 8.27, 4.91], [4.16, 2.27, 6.35], [2.57, 7.36, 6.95], [10.81, 9.46, 11.87]]}}, "density": {"method": "The volume that VASP's r²SCAN gave after the learned potential's quench.", "known_error": "Against 31 measured amorphous metals it was 3% high on average, and its root-mean-square error in a change was 9%.", "g_per_cm3": 5.16}, "resistivity": {"method": "Calculated by the Kubo–Greenwood formula, in r²SCAN without spin, by our plane-wave PAW DFT code, at 500 eV on a shifted 3×3×3 mesh. The formula's delta function is broadened to a half-width of 0.1 eV at 1/e of its height. The conductivity is averaged over the axes. The structure is VASP's relaxed one, with no thermal motion, so the temperature enters only by the Fermi function. Spin–orbit coupling, localisation beyond the cell, and a real sample's impurities, voids and surfaces are left out.", "known_error": "It narrowly missed our bar on 93 measured amorphous metals with under 40% of Mn, Fe and Co. It was about 10% low on average, and the root-mean-square error of the logarithm was 26% (32% among films), against 53% for one constant. By a split made afterwards, the 71 that are based on transition metals give 21% against 28%, with 83% of clearly different pairs in the right order, where our bar is 85%. All ten that measure over 300 µΩ cm came out at 0.4 to 0.7 of that. Only one of the 93 held nitrogen, and none was a boride or phosphide of an early transition metal.", "cautions": ["Some of these results are doubtful; see the notes after them."], "at_300_k_microohm_cm": 181.0, "at_other_broadenings_microohm_cm": {"0.05 eV": 190.0, "0.2 eV": 171.0, "0.4 eV": 162.0}, "notes_on_the_results": {"cautions": ["In this cell, Bragg reflections are stronger than in most of our glasses, and such partial order can lower the resistivity.", "In this cell, the program found no broadening at which the conductivity is level at 300 K.", "Among the checked alloys that were calculated at 100 to 200 µΩ cm, one constant did as well as this method (22%), so a small difference from another such alloy may not be real."]}}, "density_of_states": {"method": "Our sums over the same levels, in r²SCAN without spin, by our plane-wave PAW DFT code, each broadened by exp(−x²/s²) with s = 0.15 eV, and counting both spins.", "known_error": "It wasn't checked against measurements. A measured Sommerfeld coefficient is larger than the bare one, by the electrons' coupling to vibrations and spins.", "at_the_fermi_level_per_ev_and_atom": 1.2}, "run_times": ["r²SCAN ground state and Kubo–Greenwood sums in our DFT code (100 atoms): 321 s on 16 vCPUs (AMD EPYC)."]}